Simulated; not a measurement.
{"what": "The passage of one V atom through monolayer h-BN with a four-atom hole (one N and its three neighbours) whose 6 rim atoms each carry one H.", "series": ["Metals through monolayer h-BN with a four-atom hole (one N and its three neighbours) whose 6 rim atoms each carry one H (the metal changes)", "V through openings in monolayer h-BN (the opening changes)"], "method": "Plane-wave PAW DFT in our DFT code, with a smooth cutoff about 510 eV, Gaussian smearing of 0.01 eV, a dipole correction and a search for lower electronic states at each minimum and top. Structures, and every value that names no other method, are from r²SCAN+rVV10 on Γ alone, at its own lattice constant. The values of HSE06+rVV10, rev-vdW-DF2, RPBE are single points at those structures, and not their own minima or saddles. HSE06's rVV10 has our DFT code's own fitted damping. RPBE has no dispersion. The periodic cell is neutral, with one guest, and the sheet free-standing, with no substrate, metal film or field. Energies are static, with no zero-point or thermal terms, and with collinear spin and no spin–orbit coupling.", "search": "The learned potential PET-MAD-S 1.6 proposed the structures: it dropped the atom on up to ten spots of each face (or of one, where they're alike) and put it at 16 random places in the sheet, all within 3.1 Å of the defect's middle, and relaxed 5 ways through, of which 2 had their minima relaxed in DFT. The minima and tops given here were then relaxed in r²SCAN+rVV10, with every atom free and the cell fixed, the tops by a climbing elastic band. The atom was also dropped into the widest channel in r²SCAN+rVV10 itself. The path is the lowest over all those hops, which may be joined through copies by symmetry. Hops that looked far lower than the highest weren't climbed. No path was tried on which the atom stays behind in place of one of the sheet's, so a lower route may exist.", "lab_check": "The barriers are unchecked, as we found no measured one for a metal's passage through a known opening. Against related measurements, mostly on supported sheets or bulk crystals, r²SCAN+rVV10 missed two of our marks. Taking a top under the free atom's energy plus 0.3 eV as passable, it gave 4 of 5 reported outcomes (3 of them inferred with DFT's help), but not the only one that was blocked, Au at bilayer silica. For K on graphene it gave a binding 46% (0.46 eV) stronger, and a height just over 7% lower, than those on graphite, against marks of 25% and 7%. It met our marks on 6 bond lengths in graphene's holes (1.2% off on average; 4 are EXAFS fits of N-doped carbon powders) and on adatoms' sites and magnetism (5 of 6 right, but not Co's site).", "known_errors": "The search can miss a lower path or minimum. A second one, with other random starts and twice the effort, moved 5 of 58 random cases' barriers by over 0.1 eV: one down by 0.4 eV (53%), and four up by 8 to 14%. Another learned potential led DFT to a barrier over 0.1 eV lower in 2 of 27 (by 4 to 5%), and to such a deeper minimum in 1 of 28 (by 7% of its binding). Cells about twice as large moved 10 barriers by 0.05 eV on average (1.5% of their mean, but 45% of the smallest), and their binding energies by up to 7%, though the cases that depend most on the k-mesh weren't among them. In 4 cases VASP, on the same structures, differed by up to 0.02 eV in the barrier (at most 8%) and up to 0.13 eV in the binding energy (29% of that one).", "definitions": "A minimum counts if the guest has pulled none of the sheet's atoms from its place and lies within 3.9 Å of the defect's axis, or else only where no other was found. A landing is the lowest such one that an atom dropped from that side relaxed into, which can lie within the sheet, or at which the proposed paths stopped at over 0.5 Å from the middle on that side, if the way from there has the same top. A barrier is the path's top over that landing, so it leaves out the energy to get away again afterwards. The binding energy is the free atom's and the empty sheet's, less that of the deepest minimum that counts, which needn't lie on the path. A height is over the sheet's middle plane, as that lies about the atom. The solid metal is bcc V.", "empty_sheet": {"cell": "B33N35H6", "unstrained_lattice_constant_A": 2.499, "faces_are_alike": true, "widest_straight_channel_radius_to_the_nuclei_A": 1.78, "buckling_A": 1.79, "cell_moment_muB": {"r²SCAN+rVV10": 0.0, "HSE06+rVV10": 0.0, "rev-vdW-DF2": 0.0, "RPBE": 0.0}, "highest_filled_and_lowest_empty_level_from_the_upper_vacuum_eV": {"r²SCAN+rVV10": [-5.99, -0.99], "HSE06+rVV10": [-6.55, -1.15]}, "about": "This is the lowest form that was found from starts near the plain cut. One whose atoms have hopped to other sites could be lower.", "largest_move_as_the_opening_relaxed_A": 1.51}, "free_atom_moment_muB": {"r²SCAN+rVV10": 5.0, "HSE06+rVV10": 5.0, "rev-vdW-DF2": 5.0, "RPBE": 5.0}, "energies": {"barrier_from_above_eV": {"r²SCAN+rVV10": 0.92, "HSE06+rVV10": 1.03, "rev-vdW-DF2": 0.9, "RPBE": 1.01}, "binding_energy_eV": {"r²SCAN+rVV10": 0.7, "HSE06+rVV10": 0.59, "rev-vdW-DF2": 0.8, "RPBE": 0.31}, "top_over_the_free_atom_eV": {"r²SCAN+rVV10": 0.22, "HSE06+rVV10": 0.44, "rev-vdW-DF2": 0.11, "RPBE": 0.69}, "deepest_minimum_over_the_solid_metal_eV": {"r²SCAN+rVV10": 4.21}, "top_over_the_solid_metal_eV": {"r²SCAN+rVV10": 5.13}, "deepest_minimum_over_an_adatom_on_the_perfect_sheet_eV": {"r²SCAN+rVV10": -0.04, "HSE06+rVV10": -0.04, "rev-vdW-DF2": -0.03, "RPBE": -0.03}, "top_over_an_adatom_on_the_perfect_sheet_eV": {"r²SCAN+rVV10": 0.89, "HSE06+rVV10": 0.99, "rev-vdW-DF2": 0.88, "RPBE": 0.97}}, "agreement": {"barrier_from_above": "The 4 functionals span 0.13 eV (14% of r²SCAN+rVV10's value), and agree on the sign.", "binding_energy": "The 4 functionals span 0.49 eV (70% of r²SCAN+rVV10's value), and agree on the sign.", "top_over_the_free_atom": "The 4 functionals span 0.58 eV (264% of r²SCAN+rVV10's value), and agree on the sign."}, "rates": {"about": "log₁₀ of the passages a second of an atom at the upper landing, by Arrhenius's law with an assumed, and not calculated, attempt frequency of 10¹³ per second. It leaves out getting away on the far side, and the atom's leaving by easier ways.", "at_100_C": {"r²SCAN+rVV10": 0.6, "HSE06+rVV10": -0.9, "rev-vdW-DF2": 0.8, "RPBE": -0.6, "spread_in_decades": 1.8}, "at_400_C": {"r²SCAN+rVV10": 6.1, "HSE06+rVV10": 5.3, "rev-vdW-DF2": 6.3, "RPBE": 5.4, "spread_in_decades": 1.0}}, "landing_from_above": {"height_A": 2.36, "nearest_neighbours_A": {"N": [2.27]}, "guest_hirshfeld_moment_muB": 4.46, "guest_bader_charge_e": 0.19, "largest_move_of_a_sheet_atom_A": 0.06, "cell_moment_muB": {"r²SCAN+rVV10": 5.0, "HSE06+rVV10": 5.0, "rev-vdW-DF2": 5.0, "RPBE": 5.0}, "highest_filled_and_lowest_empty_level_from_the_upper_vacuum_eV": {"r²SCAN+rVV10": [-3.0, -1.9], "HSE06+rVV10": [-3.83, -1.72]}}, "top_of_the_path": {"height_A": 0.38, "nearest_neighbours_A": {"H": [2.19], "N": [2.19, 2.23]}, "guest_hirshfeld_moment_muB": 3.95, "guest_bader_charge_e": 0.38, "largest_move_of_a_sheet_atom_A": 1.19, "cell_moment_muB": {"r²SCAN+rVV10": 5.0, "HSE06+rVV10": 5.0, "rev-vdW-DF2": 5.0, "RPBE": 5.0}, "highest_filled_and_lowest_empty_level_from_the_upper_vacuum_eV": {"r²SCAN+rVV10": [-2.44, -1.8], "HSE06+rVV10": [-2.75, -1.59]}, "energy_of_bending_the_sheet_alone_eV": 0.96}, "path": {"about": "From above to below, in r²SCAN+rVV10. Energies count from the landing from above, and the images' include the smearing's entropy.", "steps": [{"minimum_eV": 0.0, "height_A": 2.36, "nearest_neighbours_A": {"N": [2.27]}}, {"hop": "climbed", "top_eV": 0.16, "images_height_A": [2.36, 2.25, 2.1, 2.11, 2.12], "images_eV": [0.0, 0.03, 0.16, 0.05, 0.03], "images_cell_moment_muB": [5.0, 5.0, 5.0, 5.0, 5.0]}, {"minimum_eV": 0.03, "height_A": 2.12, "nearest_neighbours_A": {"N": [2.31], "B": [2.49]}}, {"hop": "climbed", "top_eV": 0.14, "images_height_A": [2.12, 2.11, 2.08, 2.01, 2.02, 2.08, 2.13, 2.15, 2.17], "images_eV": [0.03, 0.04, 0.05, 0.14, 0.07, 0.03, 0.0, -0.01, -0.02], "images_cell_moment_muB": [5.0, 5.0, 5.0, 5.0, 5.0, 5.0, 5.0, 5.0, 5.0]}, {"minimum_eV": -0.02, "height_A": 2.17, "nearest_neighbours_A": {"N": [2.28], "B": [2.48]}}, {"hop": "climbed", "top_eV": 0.92, "images_height_A": [2.17, 1.96, 1.39, 0.38, -0.59, -0.77, -1.26, -1.79, -2.17], "images_eV": [-0.02, 0.06, 0.51, 0.92, 0.64, 0.58, 0.5, 0.2, -0.02], "images_cell_moment_muB": [5.0, 5.0, 5.0, 5.0, 5.0, 5.0, 5.0, 5.0, 5.0]}, {"minimum_eV": -0.02, "height_A": -2.17, "nearest_neighbours_A": {"N": [2.28], "B": [2.48]}}, {"hop": "a copy of another by symmetry", "top_eV": 0.14, "images_height_A": [-2.17, -2.15, -2.13, -2.08, -2.02, -2.01, -2.08, -2.11, -2.12], "images_eV": [-0.02, -0.01, 0.0, 0.03, 0.07, 0.14, 0.05, 0.04, 0.03], "images_cell_moment_muB": [5.0, 5.0, 5.0, 5.0, 5.0, 5.0, 5.0, 5.0, 5.0]}, {"minimum_eV": 0.03, "height_A": -2.12, "nearest_neighbours_A": {"N": [2.31], "B": [2.49]}}, {"hop": "a copy of another by symmetry", "top_eV": 0.16, "images_height_A": [-2.12, -2.11, -2.1, -2.25, -2.36], "images_eV": [0.03, 0.05, 0.16, 0.03, 0.0], "images_cell_moment_muB": [5.0, 5.0, 5.0, 5.0, 5.0]}, {"minimum_eV": 0.0, "height_A": -2.36, "nearest_neighbours_A": {"N": [2.27]}}], "crosses_this_far_from_the_axis_A": 0.8, "higher_paths_tops_eV": [1.09]}, "structures": {"about": "Cartesian positions in Å, from r²SCAN+rVV10, of the guest and of 24 of the sheet's atoms about its way.", "cell": [[14.996, 0.0, 0.0], [-7.498, 12.987, 0.0], [0.0, 0.0, 14.0]], "empty": ["B -2.49 2.89 -0.25", "N -1.26 2.27 -0.64", "B 1.25 -3.62 0.19", "N 1.32 -2.20 0.01", "N 2.57 -0.04 -0.01", "B 0.00 2.96 -0.64", "N 1.26 2.33 -0.90", "N 0.00 4.36 -0.31", "B 2.54 -1.47 0.00", "B 3.76 0.72 -0.18", "B 2.51 2.92 -0.52", "N -3.78 -2.18 0.30", "B -3.75 0.71 0.24", "N -2.59 -0.04 0.63", "N -3.72 2.15 -0.01", "B -1.27 -3.64 0.52", "B -2.57 -1.48 0.64", "N -1.39 -2.25 0.89", "H -0.58 -1.79 1.28", "H -1.76 0.47 0.88", "H -1.28 1.29 -0.89", "H 1.27 1.40 -1.28", "H 1.71 0.46 0.17", "H 0.46 -1.71 -0.17"], "landing_from_above": ["V 0.05 3.82 1.96", "B -2.50 2.89 -0.26", "N -1.27 2.27 -0.68", "B 1.25 -3.62 0.20", "N 1.32 -2.20 0.02", "N 2.56 -0.04 -0.02", "B 0.00 2.94 -0.64", "N 1.26 2.33 -0.94", "N 0.01 4.34 -0.25", "B 2.54 -1.46 0.00", "B 3.76 0.72 -0.19", "B 2.52 2.92 -0.53", "N -3.77 -2.18 0.30", "B -3.75 0.71 0.23", "N -2.59 -0.04 0.63", "N -3.72 2.15 -0.01", "B -1.27 -3.64 0.53", "B -2.57 -1.47 0.64", "N -1.39 -2.25 0.90", "H -0.58 -1.79 1.30", "H -1.77 0.47 0.91", "H -1.30 1.29 -0.92", "H 1.28 1.40 -1.32", "H 1.71 0.46 0.19", "H 0.46 -1.71 -0.14"], "top_of_the_path": ["V -0.68 0.38 0.48", "B -2.49 2.88 -0.12", "N -1.25 2.24 -0.60", "B 1.27 -3.61 0.20", "N 1.35 -2.21 -0.04", "N 2.59 -0.06 -0.26", "B 0.03 2.97 -0.67", "N 1.27 2.39 -1.09", "N 0.02 4.35 -0.26", "B 2.57 -1.48 -0.15", "B 3.77 0.72 -0.39", "B 2.53 2.94 -0.66", "N -3.77 -2.18 0.35", "B -3.81 0.71 0.42", "N -2.74 -0.05 1.09", "N -3.71 2.14 0.14", "B -1.26 -3.63 0.60", "B -2.63 -1.50 0.88", "N -1.41 -2.25 1.08", "H -0.62 -1.84 1.57", "H -2.33 0.38 1.92", "H -1.40 1.50 -1.30", "H 1.25 1.43 -1.38", "H 1.69 0.37 0.02", "H 0.50 -1.67 -0.17"]}, "run_times": ["relaxation with r²SCAN+rVV10 in our DFT code (2 atoms): 4 s on 8 vCPUs (AMD EPYC).", "starting structures, relaxed by the learned potential PET-MAD-S 1.6 (74 atoms): 88 s on 4 vCPUs (AMD EPYC).", "r²SCAN+rVV10 relaxations in our DFT code, with searches for lower electronic states, 23 runs (74 to 75 atoms): 35 to 999 s each on 16 vCPUs (AMD EPYC, Intel Xeon).", "a search for resting places and paths, by the learned potential PET-MAD-S 1.6 (75 atoms): 1,594 s on 8 vCPUs (AMD EPYC).", "r²SCAN+rVV10 climbing elastic band in our DFT code, with a search for lower electronic states at its top, 7 runs (75 atoms): 871 to 1,886 s each on 16 vCPUs (AMD EPYC, Intel Xeon).", "single points in our DFT code, with searches for lower electronic states, by r²SCAN+rVV10, rev-vdW-DF2, RPBE, 4 runs (1 to 75 atoms): 43 to 269 s each on 16 vCPUs (AMD EPYC, Intel Xeon).", "HSE06+rVV10 single point in our DFT code, started from r²SCAN+rVV10's, with searches for lower electronic states, 2 runs (75 atoms): 35 to 48 s each on one H100.", "single points in our DFT code, with searches for lower electronic states, by r²SCAN+rVV10 (74 atoms): 31 s on 16 vCPUs (Intel Xeon).", "HSE06+rVV10 single point in our DFT code, started from r²SCAN+rVV10's, with searches for lower electronic states, 2 runs (1 to 74 atoms): 24 to 37 s each on one H200.", "r²SCAN+rVV10 relaxation of the solid metal in our DFT code (1 atoms): 11 s on 8 vCPUs (AMD EPYC)."]}